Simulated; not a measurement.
{"formula": "LaRh3C", "space_group": "Pm-3m", "property": "optical response and colour of a metal", "method": {"name": "r²SCAN", "program": "dft", "known_error": "In our tests on 21 metals, its reflectance near 633 nm missed the measured one by 4 percentage points in the median, but by 19 to 28 in copper, TiN and AuAl₂, and in an earlier test by 38 in VN."}, "notes": ["The spectrum is that of independent particles, without local fields or spin–orbit coupling. The free electrons' damping isn't calculated, but taken as 0.1 eV. The transitions between bands are smeared by 0.1 eV, and their lifetimes, which would smooth peaks and dips, are left out.", "A reflectance is a flat surface's at normal incidence, and the colour is that of its mirror reflection in daylight. They and ε are means over polarisations. The film is free-standing and has that mean ε, and the sunlight is AM1.5G. The sphere is far smaller than the wavelength, and a value for a range is a mean over photon energy. The dip is the lowest clear local minimum from 390 to 750 nm, and its place is only rough.", "r²SCAN misplaces the f levels of La, so the transitions from or to them are unreliable.", "The lowest plasmon is taken as the first energy at which ε₁ rises through zero with an ε₂ under 2, or under 5 if that zero is sharp. The strongest peak of energy loss can lie far higher."], "structure": {"cell": {"a": 4.233}, "sites": [["La", "1a", 0, 0, 0], ["Rh", "3c", 0, 0.5, 0.5], ["C", "1b", 0.5, 0.5, 0.5]], "relaxed_in": "r²SCAN", "starting_structure": "a calculated one from the Materials Project"}, "values": {"unscreened_plasma_energy_of_free_electrons_eV": 3.0, "lowest_plasmon_eV": 7.5, "interband_onset_eV": null, "reflectance_percent": {"450 nm": 40, "550 nm": 53, "633 nm": 51, "650 nm": 51}, "permittivity_at_633_nm": {"ε1": 12, "ε2": 23}, "dip_in_reflectance": {"wavelength_nm": 440, "reflectance_percent": 39}, "interband_ε2": {"0.5 eV": 14, "0.75 eV": 24, "1 eV": 22, "1.25 eV": 21, "1.5 eV": 19, "2 eV": 23, "3 eV": 16, "5 eV": 13}, "colour_CIELAB": {"L*": 77, "a*": -6, "b*": 11, "C*": 12}, "sunlight_absorbed_by_an_opaque_piece_percent": 50, "daylight_through_a_10_nm_film_percent": 19, "absorption_of_a_small_sphere_in_water_um2_per_um3": {"400 to 700 nm": 11, "700 to 1350 nm": 3.8}, "mean_interband_ε2_from_800_to_2500_nm": 21}, "ground_state": {"method": "r²SCAN", "program": "dft", "energy_above_hull_meV_per_atom": 32, "magnetic_order": "none"}, "notes_on_the_results": {"notes": ["The mean ε₁ first rises through zero at 0.44 eV, but with an ε₂ of 20 that is too damped to count as a plasmon. The lowest zero that is sharp, or has little loss, is the plasmon at 7.50 eV.", "Up to 8 eV, the mean ε₂ of the transitions between bands has local peaks of 23 at 0.8 eV, 25 at 2.2 eV, 17 at 3.3 eV and 17 at 4.7 eV. It is already over 1 at 0.3 eV, the lowest energy that is looked at, so no onset is given. A clear window, in which it stays under 1 just above the plasmon, is looked for only where the plasmon lies under 5 eV.", "Between 0.5 and 5 eV, a small sphere of it in water absorbs with its most prominent peak at 2.68 eV, where its cross-section for each volume is 17 μm² per μm³ and ε is 3.6 + 13i. By 5 eV that cross-section has risen further, to 41. The sphere's plasmon needs ε₁ near −3.5 and a small ε₂."]}, "run_times": {"this_property": ["r²SCAN single point with independent-particle optics (5 atoms, 864 k-points, 86 bands, k·p interpolation between the k-points): 39 s on 4 vCPUs (AMD EPYC)."]}}